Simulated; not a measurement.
{"formula": "MnTi2O5", "space_group": "C2/c", "property": "effective masses", "method": {"name": "r²SCAN+U without spin–orbit coupling or phonons, as the bare bands' conductivity masses, averaged over each edge's carriers at 300 K", "program": "The DFT code and BoltzTraP2 26.3.1"}, "notes": ["A carrier's mass is the harmonic mean over directions.", "The distance to the next band is the least at one k-point, among the states within 0.1 eV of the edge.", "The moments are held in their order, which a real crystal may have lost at 300 K. Another order, even of nearly the same energy, can halve or double a heavy mass.", "These masses can depend strongly on the U, and with the same U two codes differed by a quarter in one of our tests. Real carriers in such a crystal may hop as small polarons, which are left out.", "Coordinates of k are in the reciprocal axes of the conventional cell.", "The remaining notes are on the crystal's structure and ground state.", "In our tests on oxides of divalent Mn or Ni, the gap in r²SCAN with a U was mostly too narrow, by up to 1.8 eV.", "r²SCAN+U can choose the wrong magnetic order, or give one to a crystal that really has none."], "caution": "Some of these results are doubtful; see the notes after them.", "values": {"electron_mass_mₑ": 2.1, "electron_masses_by_direction_mₑ": {"at 17° from c": 1.2, "at 17° from the normal to the bc plane": 3.0, "along b": 3.5}, "electron_density_of_states_mass_mₑ": 2.5, "effective_density_of_conduction_states_at_300_K_per_cm3": 9.9e+19, "conduction_bottom_at": "zone-boundary point k = (0.5, 0.5, −0.5)", "distance_to_the_next_conduction_band_of_its_spin_eV": 0.11, "hole_mass_mₑ": 3.2, "hole_masses_by_direction_mₑ": {"at 10° from the normal to the bc plane": 2.3, "along b": 3.9, "at 10° from c": 4.2}, "hole_density_of_states_mass_mₑ": 7.2, "effective_density_of_valence_states_at_300_K_per_cm3": 4.9e+20, "valence_top_at": "zone-boundary point k = (1, 0, −0.5)", "distance_to_the_next_valence_band_of_its_spin_eV": 0.33}, "structure": {"cell": {"a": 10.017, "b": 5.297, "c": 7.09, "beta": 110.13}, "sites": [["Mn", "4a", 0, 0, 0], ["Ti", "8f", 0.1337, 0.4863, 0.2178], ["O", "4e", 0, 0.2264, 0.25], ["O", "8f", 0.0866, 0.362, 0.9434], ["O", "8f", 0.1984, 0.1801, 0.6704]], "relaxed_in": "r²SCAN+U (U = 1.7 eV on Mn and 1.4 eV on Ti)", "starting_structure": "a calculated one from the Open Quantum Materials Database"}, "ground_state": {"method": "r²SCAN+U", "program": "dft", "energy_above_hull_meV_per_atom": 35, "magnetic_order": "antiferromagnetic"}, "notes_on_the_results": {"notes": ["The remaining notes are on the crystal's structure and ground state.", "Another structure of this formula, one built by analogy in space group Cmcm, lies 19 meV per atom below the crystal."], "on_the_method": {"known_error": "We have no test on magnets or on bands as narrow as its holes', whose masses depend strongly on the functional and the U, and whose real carriers often hop as small polarons."}}, "run_times": {"this_property": ["r²SCAN+U single point with band energies, 6 runs (16 atoms, 245 k-points, spin-polarised): from 22 s (bands at 1 k-point) to 38 s (bands at 320 k-points) on 16 vCPUs (AMD EPYC), summing to 3.3 min.", "BoltzTraP2, band interpolation and Boltzmann transport (16 atoms, 12 bands, 672 irreducible k-points): 19 s on 4 vCPUs (AMD EPYC).", "Together these used 54 vCPU-minutes."]}}